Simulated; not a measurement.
{"formula": "LaTmO3", "space_group": "Pnma", "property": "point defect", "of": {"defect": "Mg on Tm's site"}, "method": {"name": "r²SCAN supercell at one k-point, searched from several starting structures in PBEsol, relaxed in VASP, given its energies by single points in our DFT code, corrected for its size, and set against HSE06's band edges", "program": "VASP 6.6.1 for the supercells' structures, with our DFT code for their energies, our DFT code for the band edges and the permittivity, and pydefect 0.10.1 for the correction", "known_error": "Twenty-four acceptors' levels were 0.26 eV from measured ones on average, and mostly too deep, and localised holes were up to 0.8 eV too deep; formation energies were 0.5 eV off for Schottky and Frenkel pairs, nearly all in halides, and a like calculation of neutral oxygen vacancies was 0.8 eV off. All those tests but the oxygen vacancies' had VASP's energies for the supercells, and not our DFT code's. The cells weren't relaxed again in our DFT code, which would usually change the energies only slightly. A capture's relaxation and emission peak are more sensitive to that."}, "notes": ["Charges from +1 to −1 were calculated, in a supercell of 80 atoms whose images lie 11.7 Å apart. There, at one mean-value k-point, away from Γ, VASP relaxed nine defect structures with PBEsol, and then, with r²SCAN, the best at each charge that the defect held. A relaxation stops, often at its first step in the second functional, once it is predicted to gain under 4 meV more in the first or 8 meV in the second, and that gain is counted. One that runs out of steps may have up to 50 meV left. The size correction (after Kumagai and Oba) uses a static permittivity of 27 to 38 by axis.", "Aligned by the mean electrostatic potential, HSE06's valence-band top lies 0.73 eV below r²SCAN's, and its conduction-band bottom 0.66 eV above r²SCAN's, whose gap is 5.07 eV with the supercell's settings. The 4f electrons of Tm are held in the core, so any band edge, level or trapping that they would bring is left out. Unless it is said below, a deep level stays put while those edges move, so its depth changes by that edge's shift.", "The remaining notes are on the crystal's structure and ground state.", "Tm is calculated as trivalent, with its 4f electrons held in the core, so their moment and levels are left out. Its PAW file is pslibrary's, regenerated with an added f projector that was set by agreement with VASP.", "Tm's empty 4f level may really lie below the conduction band, and narrow the gap.", "The gap in r²SCAN is usually too narrow, unless a real 4f level lies inside it."], "caution": "Some of these results are doubtful; see the notes after them.", "values": {"host_band_gap_eV": 6.45, "stable_charges": [1, 0, -1], "transition_levels": [{"charges": "+1/0", "above_valence_band_eV": null, "below_conduction_band_eV": null}, {"charges": "0/-1", "above_valence_band_eV": 0.83, "below_conduction_band_eV": 5.62, "kind": "hole localised at the defect"}], "formation_energy_with_fermi_level_at_valence_band_top_eV": {"+1": null, "0": 1.9, "-1": 2.73}, "formation_energy_with_fermi_level_in_mid_gap_eV": -0.49, "growth_for_these_energies": {"favours_the_defect": "most", "chemical_potentials_from_elements_at_0_K_eV": {"Mg": -4.85, "Tm": -8.41}, "in_equilibrium_with": ["O₂ gas at 1000 K and 1 bar", "solid La₂O₃ from the Materials Project", "solid MgO from the Materials Project"]}, "unpaired_electrons_outside_4f_shells": {"+1": null, "0": 1, "-1": 0}, "capture_of_a_carrier": {"charge_before": 0, "captures": "electron", "zero_phonon_line_eV": 5.62, "relaxation_energy_eV": 1.1, "mean_phonon_energy_meV": 45, "huang_rhys_factor": 24.6, "classical_barrier_to_nonradiative_capture_eV": 4.65, "emission_peak_if_radiative_eV": 4.52, "emission_width_at_300_K_eV": 0.62}}, "structure": {"cell": {"a": 6.017, "b": 8.394, "c": 5.828}, "sites": [["La", "4c", 0.0487, 0.25, 0.4854], ["Tm", "4a", 0, 0, 0], ["O", "4c", 0.4485, 0.25, 0.6212], ["O", "8d", 0.196, 0.5645, 0.6944]], "relaxed_in": "r²SCAN", "starting_structure": "a calculated one from the Materials Project"}, "ground_state": {"method": "r²SCAN", "program": "our DFT code", "energy_above_hull_meV_per_atom": 0, "magnetic_order_without_4f_moments": "none"}, "notes_on_the_results": {"notes": ["The formation energies and levels are from single points in our DFT code with r²SCAN, at the same k-point, on the structures that VASP relaxed: the perfect cell's and the defect's at charges of +1, 0 and −1, and also as the trapped hole distorts it. The elements' energies are our DFT code's too, as the chemical potentials are. The structures, the spins, the orbitals that decide which states count and the relaxation that follows a capture are VASP's. So are r²SCAN's own gap and band edges above, and the energy by which the perfect crystal traps a carrier, which therefore compares only roughly with the energies here. Our DFT code holds the 4f electrons of Tm in the core too, with an f projector that was set by agreement with VASP.", "At the level (0/−1) the hole is localised on a single O (one with 2 La, 1 Mg and 1 Tm neighbours). Its energy is taken from the orbital that it empties, in the distorted cell with that orbital filled, since r²SCAN would spread it out, and moves with the valence-band top from r²SCAN to HSE06.", "At a charge of −1, it has 6 O at 2.15 to 2.20 Å, where Tm had 6 O at 2.20 to 2.24 Å. At a charge of +1, it has 6 O at 2.00 to 2.25 Å, where Tm had 6 O at 2.20 to 2.24 Å, and 2 O atoms have moved 0.8 Å off their sites, and two O have formed a bond of 1.53 Å. At a charge of 0 the defect has the localised hole. 69% of its orbital is on one O. The O's bond to Mg, of 2.20 Å, hardly changes, its bond to Tm, of 2.23 Å, lengthens by 0.15 Å, and its 2 bonds to La, of 2.33 to 2.46 Å, lengthen by between 0.17 and 0.20 Å.", "At a charge of 0 the defect can capture an electron from the conduction-band bottom, which frees 5.62 eV. The atoms then move, by 3.5 amu^½ Å in mass-weighted distance, and give 1.10 eV to phonons, so the emission peaks at 4.52 eV. Of that relaxation, 0.37 eV is the correction for the cell's size, mostly for the ions' polarisation beyond it. The motion and its forces are only those within the cell. By the forces that set off that motion, the phonons' mean energy is 45 meV, and so the Huang–Rhys factor is 25. That makes the band 0.52 eV wide at half its height in the cold, and 0.62 eV at 300 K. The two states' parabolas cross 4.6 eV up, which is the classical barrier to capture without light. Any error in HSE06's gap passes into these energies. Stiff modes rule the phonons' mean energy, so the Huang–Rhys factor is a lower bound. In our tests in GaN, this method's emission peaks were 0.15 to 0.9 eV too low.", "Much of the conduction-band bottom lies on La, whose 4f levels r²SCAN misplaces, so the defect's levels are less sure than usual. Not every starting structure settled in the search for a distortion that traps a hole at a charge of −1, so a lower state at a charge of 0 may have been missed.", "By this method a hole also traps itself in the perfect crystal, by 0.45 eV, so no more than the rest of its depth binds it to the defect.", "O₂ is taken as no richer than at 1000 K and 1 bar, and all else is at 0 K. With the Fermi level less than 3.71 eV below the conduction-band bottom its energy is below zero, so it would form until it had pushed the Fermi level back.", "The charge 0 is stable by only 0.04 eV, which is within this method's error, so it may not be stable at all. This Mg has no valence electron left to give once the defect's charge is −1, so at +1 the further holes are on the host's atoms. Only the nearest neighbours are listed, so longer bonds may be left out. HSE06 often makes so wide a gap too narrow, by a few tenths of an eV or, in the widest, by over 2 eV, so levels may lie further from one edge or both than is given, and one just inside the true gap may be missed. The edges' error also passes into the formation energies of charged states, and of those with a shallow or localised carrier.", "With two or more holes, this defect may have a lower structure than the search found, since two O atoms can then bond, and not every pair was tried. So the values that this is likeliest to change aren't given, and the others are for the structures that were found.", "The remaining notes are on the crystal's structure and ground state.", "Learned potentials relaxed some other structures of this formula and put them higher, and DFT didn't calculate them, so one may still be lower."]}, "run_times": {"this_property": ["Our DFT code, r²SCAN single point (20 atoms, 36 k-points): 16 s on 4 vCPUs (Intel Xeon Platinum 8259CL).", "Our DFT code, HSE06 single point with band energies (20 atoms, 24 k-points, bands at 2 k-points): 2.2 min on 16 vCPUs (Intel Xeon).", "Our DFT code, r²SCAN single point with band energies (20 atoms, 64 k-points, bands at 4 k-points): 24 s on 4 vCPUs (Intel Xeon 6975P-C).", "Our DFT code, r²SCAN DFPT Γ-point phonons, permittivity and Born charges with their ground state (20 atoms, 36 k-points, 144-point k-mesh for the field's response in a reduced basis): 3.9 min on 16 vCPUs (AMD EPYC).", "pydefect, finite-size charge corrections, 16 runs: 2 to 4 s each on 4 vCPUs, summing to 44 s.", "Our DFT code, r²SCAN single point, 5 runs (80 atoms, 1 k-point): from 25 s to 64 s (charged cell) on 16 vCPUs (Intel Xeon), summing to 3.3 min.", "Our DFT code, r²SCAN single point with band energies (20 atoms, 64 k-points, bands at 14 k-points): 14 s on 16 vCPUs (Intel Xeon).", "Its runs, timed or not, include those on the perfect crystal, and any on an element, but not those behind its hull of competing phases."]}}